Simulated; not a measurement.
{"formula": "Ga5As3S3", "space_group": "Pmm2", "property": "Seebeck coefficient against doping and temperature", "of": {"carriers": "electrons"}, "method": {"name": "Boltzmann equation at a constant relaxation time, on HSE06's bands with spin–orbit coupling, as our own script fitted them to its levels and r²SCAN's", "program": "The DFT code and BoltzTraP2 26.3.1", "known_error": "In our only tests with gaps over 1 eV in r²SCAN, on three oxides and TiCoSb, whose gaps reach 2.2 eV, it fell short of all 14 measured coefficients, typically by a third. Our checks add no k-points between the lines that a note describes, so a value can occasionally be off by several times what they show, above all where many bands cross near an edge, as in a supercell."}, "notes": ["Each mass is that of one parabolic band with as many electrons and the same conductivity or Seebeck coefficient.", "The values without an axis are for grains of all orientations side by side.", "While one sign of carrier conducts, the coefficient depends on how the relaxation time changes with energy, and not on its length. The second set of values has scattering in proportion to the density of states, which in doped crystals missed measurements by more, nearly always falling short, and sometimes had the wrong sign.", "Doping only moves the Fermi level in the static crystal's bands, which is crude at 10²¹ per cm³. Phonon drag and polarons are left out, and whether the crystal can be so doped or so heated isn't calculated.", "The remaining notes are on the crystal's structure and ground state.", "The gap in r²SCAN is typically 20 to 30% too narrow, by our tests."], "caution": "Some of these results are doubtful; see the notes after them.", "structure": {"cell": {"a": 3.884, "b": 11.606, "c": 5.577}, "sites": [["Ga", "1a", 0, 0, 0], ["Ga", "2g", 0, 0.3454, 0.0274], ["Ga", "2h", 0.5, 0.1748, 0.5042], ["As", "1c", 0.5, 0, 0.2597], ["As", "2g", 0, 0.1767, 0.7627], ["S", "1b", 0, 0.5, 0.7964], ["S", "2h", 0.5, 0.3401, 0.2738]], "relaxed_in": "r²SCAN", "starting_structure": "a calculated one, made by putting other elements into a structure from the Materials Project or the Crystallography Open Database and relaxing it with the learned potential PET-OMat"}, "values": {"net_doping_per_cm3": [1e+18, 1e+19, 1e+20, 1e+21], "seebeck_coefficient_microvolt_per_K": {"300 K": [-270, -114, -50, null], "600 K": [-391, -213, -99, null], "900 K": [-476, -289, -146, null]}, "seebeck_coefficient_with_scattering_by_density_of_states_microvolt_per_K": {"300 K": [-215, -52, -16, null], "600 K": [-301, -119, -26, null], "900 K": [-366, -177, -45, null]}, "seebeck_coefficient_by_axis_microvolt_per_K": {"a": {"300 K": [-272, -118, -55, null], "600 K": [-399, -222, -112, null], "900 K": [-493, -306, -165, null]}, "b": {"300 K": [-267, -109, -43, null], "600 K": [-379, -201, -83, null], "900 K": [-457, -269, -124, null]}, "c": {"300 K": [-271, -115, -47, null], "600 K": [-389, -210, -91, null], "900 K": [-467, -278, -128, null]}}, "conductivity_over_relaxation_time_1e18_per_ohm_m_s": {"300 K": [0.16, 1.5, 11, null], "600 K": [0.14, 1.3, 10, null], "900 K": [0.12, 1.2, 9.6, null]}, "conductivity_over_relaxation_time_by_axis_1e18_per_ohm_m_s": {"a": {"300 K": [0.2, 1.9, 15, null], "600 K": [0.18, 1.7, 15, null], "900 K": [0.16, 1.6, 15, null]}, "b": {"300 K": [0.13, 1.2, 7.2, null], "600 K": [0.11, 0.99, 6.7, null], "900 K": [0.086, 0.82, 6.0, null]}, "c": {"300 K": [0.15, 1.4, 9.9, null], "600 K": [0.13, 1.2, 9.2, null], "900 K": [0.11, 1.1, 8.2, null]}}, "undoped_seebeck_coefficient_microvolt_per_K": {"900 K": -177}, "undoped_seebeck_coefficient_with_scattering_by_density_of_states_microvolt_per_K": {"900 K": -660}, "undoped_seebeck_coefficient_by_axis_microvolt_per_K": {"a": {"900 K": 155}, "b": {"900 K": -1088}, "c": {"900 K": -468}}, "undoped_conductivity_over_relaxation_time_1e18_per_ohm_m_s": {"900 K": 0.00011}, "undoped_conductivity_over_relaxation_time_by_axis_1e18_per_ohm_m_s": {"a": {"900 K": 0.00021}, "b": {"900 K": 4.9e-05}, "c": {"900 K": 8.6e-05}}, "undoped_carriers_of_each_sign_per_cm3": {"900 K": 560000000000000.0}, "fermi_level_above_the_conduction_band_bottom_eV": {"300 K": [-0.01, 0.09, 0.28, null], "600 K": [-0.09, 0.05, 0.26, null], "900 K": [-0.21, -0.02, 0.23, null]}, "conductivity_mass_in_electron_masses": {"300 K": [0.18, 0.19, 0.26, null], "600 K": [0.2, 0.21, 0.27, null], "900 K": [0.23, 0.24, 0.29, null]}, "seebeck_mass_in_electron_masses": {"300 K": [0.17, 0.2, 0.36, null], "600 K": [0.22, 0.25, 0.38, null], "900 K": [0.29, 0.31, 0.42, null]}, "highest_power_factor_over_relaxation_time_1e10_W_per_m_K2_s": {"300 K": 3.4, "600 K": 12, "900 K": 27}, "doping_at_that_power_factor_per_cm3": {"300 K": 4e+20, "600 K": 4e+20, "900 K": 5e+20}, "seebeck_coefficient_at_that_power_factor_microvolt_per_K": {"300 K": -34, "600 K": -61, "900 K": -87}, "with_a_coefficient_of_at_least_100_microvolt_per_K": {"highest_power_factor_over_relaxation_time_1e10_W_per_m_K2_s": {"300 K": 2.1, "600 K": 10, "900 K": 25}, "doping_at_that_power_factor_per_cm3": {"300 K": 1e+19, "600 K": 1e+20, "900 K": 3e+20}, "seebeck_coefficient_at_that_power_factor_microvolt_per_K": {"300 K": -101, "600 K": -101, "900 K": -100}}, "gap_of_these_bands_eV": 1.7}, "ground_state": {"method": "r²SCAN", "program": "dft", "energy_above_hull_meV_per_atom": 20, "magnetic_order": "none"}, "notes_on_the_results": {"notes": ["The bands are r²SCAN's, corrected by a fit to HSE06's own levels at 38 k-points. Near the edges the fit misses a point that is left out of it by about 6 meV, on average.", "The bands have a gap of 1.70 eV, against a gap of 1.29 eV in r²SCAN with spin–orbit coupling.", "Within 0.3 eV of their bottom, the conduction bands have minima at Γ (one valley) and at the zone-boundary point k = (0, 0.5, 0.5) (one valley, 0.14 eV higher). Here k is in the reciprocal axes of the conventional cell. Valleys with a barrier of under 15 meV between them count as one. Where two bands cross, the interpolation can make the crossing look like a valley.", "The sums count the calculated bands' states within 1.2 eV of the band edges, with BoltzTraP2's limit on the Fermi function's argument (fd._FD_XMAX) set to 60. For the second set, our script finds the mean squared velocity at each energy in bins of 0.005 meV, on up to eight randomly shifted k-meshes.", "BoltzTraP2 interpolated the bands from 720 k-points that symmetry leaves distinct, and misses further points near the edges by about 2 meV. The crystal's lattice planes lie up to 11.6 Å apart, so each k-point near a band edge was put on a line of 16 across the zone, at right angles to those planes. As a check, the sums were repeated with lines of half as many, and with a Fourier series that is smoother from one line to the next, each time with other random shifts. That changes the given tables of Seebeck coefficients and conductivities by 2% or less, with a coefficient's size taken as at least 86 μV/K and at most 500.", "The undoped values hang on the gap, and the coefficient above all on the assumption that electrons and holes have the same relaxation time. At 900 K they hold only for a perfect crystal, since a real one's defects can outnumber so few carriers. At 300 and 600 K so few carriers cross the gap that they aren't given.", "A null Seebeck coefficient at one doping is where the Fermi level would lie over 0.5 eV beyond the gap, which wasn't calculated.", "The highest power factor is sought among the dopings of 10¹⁷ to 10²¹ per cm³ that give the coefficient the carriers' own sign, and leave the Fermi level within 0.5 eV of the gap. At 900 K it is still rising at one of those limits. At 300, 600 and 900 K its coefficient is under 100 μV/K in size, so the carriers' own conduction of heat would leave a poor thermoelectric."]}, "run_times": {"this_property": ["r²SCAN+SOC single point with band energies, 8 runs (11 atoms, 32 k-points): from 12 s (bands at 8 k-points) to 62 s (bands at 85 k-points) on 16 vCPUs, summing to 4.5 min.", "Gaussian-process model of a hybrid's correction to the bands, 3 runs: 2 to 3 s each on 4 vCPUs (AMD EPYC), summing to 7 s.", "HSE06+SOC single point with band energies, 2 runs (11 atoms, 18 k-points, light settings): 1.7 min (bands at 12 k-points) and 2.9 min (bands at 18 k-points) on 16 vCPUs (AMD EPYC).", "r²SCAN+SOC single point with band energies, 4 runs (11 atoms, 32 k-points, bands at 88 k-points): 92 s to 1.9 min each on 16 vCPUs (Intel Xeon), summing to 6.8 min.", "BoltzTraP2, band interpolation and Boltzmann transport, 3 runs (11 atoms, 16 bands): from 30 s to 40 s (both of those: 720 irreducible k-points) on 4 vCPUs (AMD EPYC), summing to 1.8 min.", "BoltzTraP2, band interpolation and search for valleys (11 atoms, 16 bands, 374 irreducible k-points): 10 s on 4 vCPUs (AMD EPYC).", "Together these used 4.4 vCPU-hours."]}}